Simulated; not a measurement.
{"subject": "Diffusion of one Mg adatom on Zn(0001)", "series": ["Adatoms on Zn(0001), in which the adatom changes", "Mg adatoms on metals' close-packed faces, in which the substrate's metal changes"], "substrate": "The cell has Zn₆₄ and one adatom, in 10.38 × 10.38 Å at 60°, and is 22.8 Å high. It was cut from the hcp crystal (a = 2.594 Å in r²SCAN+rVV10, and r²SCAN+rVV10's c/a of 1.881), with close-packed rows along x, and its lowest 32 atoms are held. The clean slab was relaxed in each semilocal method, also from one random shake, which found nothing lower by over 0.02 eV. No other reconstruction was tried, whatever the real face does.", "method": {"r²SCAN+rVV10": "Plane-wave PAW in the DFT code, with a cutoff of 450 eV (the middle of a smooth one), 3 × 3 k-points centred on Γ, Gaussian smearing of 0.15 eV extrapolated to zero, and a dipole correction. Sites and saddles were run without spin, unless a test of each found a lower magnetic state. Each site and saddle is converged to 0.03 eV/Å on DFT's own forces, and each saddle's DFT curvature along its path is negative or nearly zero, unless a doubt says otherwise. Forces had an SCF tolerance of 1e-6 eV an atom, which is looser than the default. Each energy had the default, and the program's search for lower electronic states.", "PBEsol": "Converged in the same way at its own lattice constant (+0.1%), with a cutoff of 420 eV. Its points began at r²SCAN+rVV10's, and it had no search of its own for other sites or paths.", "RPBE": "Converged in the same way at its own lattice constant (+3.2%), with a cutoff of 420 eV. Its points began at r²SCAN+rVV10's, and it had no search of its own for other sites or paths.", "search": "The learned potential PET-MAD-S v1.6.0, corrected to this case's 13 r²SCAN+rVV10 points, proposed the structures. From 6 unlike places it found 2 sites and traced 1 path between sites, and 4 exchanges with one surface atom, of which DFT followed the lowest if it came within about 0.6 eV of the hops. Every energy here is DFT's, but which sites a saddle joins, and the stability of each point in other directions, rest on that corrected potential. An exchange that DFT didn't follow can still end far below the adatom's lowest site.", "left_out": "The energies have no zero-point or thermal part, and no spin–orbit coupling. The cell is neutral, and the surface has no defects but those named."}, "known_errors": ["Against 87 measured barriers on flat faces, mostly of metals, r²SCAN+rVV10's median error is 26% (0.08 eV), more often too high than too low, which misses our mark of 20%. Between cases that share an adatom or a substrate and differ by over 0.1 eV, it has the right order in 169 of 186 pairs, with a mean error of 47% of the mean difference. The measurements have errors too, and those of different laboratories sometimes differ severalfold. On the 67 that all three have, the median errors are 25% in r²SCAN+rVV10, 26% in PBEsol and 19% in RPBE.", "Against 26 measured adsorption energies of metal atoms, nearly all on metals, r²SCAN+rVV10's median error is 26% (0.53 eV; always guessing the measured median gives 15%), and it binds too strongly in 21. That misses our mark of 10%.", "A harder search from other starts, begun on another potential, was made for 24 random cases of this sort. It changed none of 31 barriers by over 0.03 eV, and 2 more had a value in only one of the searches. Rearranged structures are only met by chance, and it met one over 0.1 eV below the usual search's lowest in 1 of those cases. In one its lowest site was 1.6 eV (20%) higher.", "In 15 random cases on flat metals, two more layers with a finer k-mesh and more vacuum changed barriers by a mean of 0.01 eV (2% of their mean size) and at most 0.03 eV, and adsorption energies by a mean of 0.04 eV (1% or less of their mean size) and at most 0.14 eV. In 1 case the larger cell gave no barrier. In one more the two cells' lowest sites were unlike structures, 2.8 eV apart.", "In 11 random cases on flat metals, a wider cell changed barriers by a mean of 0.01 eV (3% of their mean size) and at most 0.07 eV, and adsorption energies by a mean of 0.04 eV (1% of their mean size) and at most 0.11 eV. In one more the two cells' lowest sites were unlike structures, 1.1 eV apart."], "meanings": "An adsorption energy is from the clean slab and the free atom, and is negative where the atom binds. A barrier for hopping is the highest saddle on the lowest route that was found from the adatom's lowest site to a copy of it, less that site's energy. A structure counts as rearranged, and not as a site, if an atom of the slab has left its place, or if the adatom lies over 2 Å below where it would touch the slab from above (by covalent radii).", "energies_eV": {"barrier for hopping, in the easiest direction": {"r²SCAN+rVV10": 0.012, "PBEsol": 0.01, "RPBE": 0.007}, "adsorption energy": {"r²SCAN+rVV10": -0.744, "PBEsol": -0.72, "RPBE": -0.372}}, "agreement_between_methods": ["The barrier for hopping spans 0.005 eV among these 3 methods.", "The adsorption energy spans 0.372 eV among these 3 methods, or 61% of their mean size.", "They agree on the sign of each energy that more than one of them gives."], "rates_per_second": {"about": "At 25, 100, 250 and 400 °C, for crossing one copy of that saddle from the site that its barrier counts from, by transition-state theory with no tunnelling or recrossing. Every method takes r²SCAN+rVV10's prefactors, which treat the adatom alone, on a held slab, as a quantum harmonic oscillator. The prefactors haven't been checked against measurements, and an error of 0.1 eV in a barrier changes a rate 49-fold at 25 °C and 5.6-fold at 400 °C.", "hopping, in the easiest direction": {"prefactor": "1.0e12, 1.0e12, 1.0e12, 1.0e12 (from vibrations of 1.4, 1.5 and 4.4 THz at the site, and 2.0 and 4.4 THz across the saddle)", "note": "The barrier is under 3 kT from 25 °C in r²SCAN+rVV10, PBEsol and RPBE. The motion is then no longer by separate hops, and the rate is only a scale.", "r²SCAN+rVV10": "6.5e11, 7.2e11, 8.0e11, 8.5e11", "PBEsol": "7.1e11, 7.6e11, 8.3e11, 8.8e11", "RPBE": "7.9e11, 8.4e11, 8.9e11, 9.2e11", "fastest_over_slowest": "1.2, 1.2, 1.1, 1.1"}}, "routes_in_r²SCAN+rVV10": {"barrier for hopping, in the easiest direction": "Routes of this height span the whole plane. On the corrected potential one of them has 2 moves, of 1.5 and 1.5 Å, and advances by (-1.3, -2.2) Å."}, "sites_and_saddles_in_r²SCAN+rVV10": {"lowest site": {"place": "an hcp hollow (above an atom of the second layer)", "nearest_neighbours_A": "2 Zn at 2.88, 1 Zn at 2.89", "height_over_the_clean_slab's_outermost_atom_A": 2.53, "most_displaced_atom_of_the_slab": "Zn, by 0.17 Å", "adatom's_Bader_charge_e": 0.58, "adatom's_Hirshfeld_moment_muB": 0.0, "change_in_the_work_function_eV": -0.17, "atoms_around_the_adatom_A": "Mg 0.00 0.00 0.00; Zn 1.31 -0.77 -2.45; Zn -0.01 1.51 -2.45; Zn -1.33 -0.77 -2.45; Zn 2.58 1.49 -2.47; Zn -0.01 -3.00 -2.48; Zn -2.61 1.49 -2.48"}, "saddle of the hop": {"energy_over_the_lowest_site_eV": 0.012, "place": "a bridge", "nearest_neighbours_A": "2 Zn at 2.81, 2 Zn at 3.30", "height_over_the_clean_slab's_outermost_atom_A": 2.53, "most_displaced_atom_of_the_slab": "Zn, by 0.15 Å", "adatom's_Bader_charge_e": 0.57, "adatom's_Hirshfeld_moment_muB": 0.0, "change_in_the_work_function_eV": -0.15, "adatom's_rough_share_of_the_motion_along_the_path": 0.97, "atoms_around_the_adatom_A": "Mg 0.00 0.00 0.00; Zn 1.33 0.00 -2.48; Zn -1.33 0.00 -2.48; Zn 0.00 2.25 -2.41; Zn 0.00 -2.24 -2.42; Zn 2.60 2.25 -2.49; Zn -2.60 2.25 -2.49; Zn 2.60 -2.25 -2.49; Zn -2.60 -2.25 -2.49"}, "other site 1": {"energy_over_the_lowest_site_eV": 0.001, "place": "an fcc hollow (above no atom of the second layer)", "nearest_neighbours_A": "1 Zn at 2.87, 2 Zn at 2.89", "height_over_the_clean_slab's_outermost_atom_A": 2.53, "most_displaced_atom_of_the_slab": "Zn, by 0.08 Å", "adatom's_Bader_charge_e": 0.58, "adatom's_Hirshfeld_moment_muB": 0.0, "change_in_the_work_function_eV": -0.15, "atoms_around_the_adatom_A": "Mg 0.00 0.00 0.00; Zn 1.30 0.75 -2.45; Zn -1.33 0.74 -2.45; Zn -0.02 -1.53 -2.45; Zn -0.02 2.99 -2.47; Zn 2.58 -1.51 -2.47; Zn -2.62 -1.51 -2.47"}}, "clean_surface": {"work_function_eV": {"r²SCAN+rVV10": 3.97, "PBEsol": 3.94, "RPBE": 3.68}, "top_layer's_d_band_centre_from_the_Fermi_level_eV": {"r²SCAN+rVV10": {"Zn": -7.55}}}, "free_atom": {"moment_muB": {"r²SCAN+rVV10": 0.0, "PBEsol": 0.0, "RPBE": 0.0}}, "run_times": ["r²SCAN+rVV10 relaxation of a bulk metal in the DFT code (2 atoms): 10 s on 8 vCPUs (AMD EPYC).", "r²SCAN+rVV10 relaxation of a clean slab (64 atoms): 138 s on 16 vCPUs (AMD EPYC).", "search for sites and paths on the learned potential PET-MAD-S v1.6.0 (65 atoms): 134 s on 8 vCPUs (Intel Xeon).", "r²SCAN+rVV10 single points that steer the search in the DFT code, 3 runs (65 atoms): 9 to 14 s each on one H100.", "search for sites and paths on the learned potential PET-MAD-S v1.6.0, corrected to the DFT points so far, 3 runs (65 atoms): 93 to 334 s each on 8 vCPUs (AMD EPYC, Intel Xeon).", "r²SCAN+rVV10 points that settle a minimum, and its search for lower states, in the DFT code, 2 runs (65 atoms): 26 to 31 s each on one H100.", "r²SCAN+rVV10 points that settle a saddle, and its search for lower states, in the DFT code (65 atoms): 33 s on one H100.", "r²SCAN+rVV10 single point of a clean slab, with the search for lower states, in the DFT code (64 atoms): 156 s on 16 vCPUs (AMD EPYC).", "r²SCAN+rVV10 states of a free atom in the DFT code (1 atoms): 36 s on 8 vCPUs (AMD EPYC).", "r²SCAN+rVV10 single points for the adatom's vibrations in the DFT code, 2 runs (65 atoms): 16 to 17 s each on one H100.", "PBEsol relaxation of a bulk metal in the DFT code (2 atoms): 8 s on 8 vCPUs (AMD EPYC).", "PBEsol relaxation of a clean slab, 2 runs (64 atoms): 14 to 156 s each on 16 vCPUs (AMD EPYC).", "PBEsol single point of a clean slab, with the search for lower states, in the DFT code (64 atoms): 84 s on 16 vCPUs (AMD EPYC).", "PBEsol states of a free atom in the DFT code (1 atoms): 6 s on 8 vCPUs (AMD EPYC).", "PBEsol points that settle a minimum, and its search for lower states, in the DFT code, 2 runs (65 atoms): 24 to 30 s each on one H100.", "PBEsol points that settle a saddle, and its search for lower states, in the DFT code (65 atoms): 22 s on one H100.", "RPBE relaxation of a bulk metal in the DFT code (2 atoms): 8 s on 8 vCPUs (AMD EPYC).", "RPBE relaxation of a clean slab, 2 runs (64 atoms): 20 to 102 s each on 16 vCPUs (AMD EPYC, Intel Xeon).", "RPBE single point of a clean slab, with the search for lower states, in the DFT code (64 atoms): 134 s on 16 vCPUs (Intel Xeon).", "RPBE states of a free atom in the DFT code (1 atoms): 7 s on 8 vCPUs (AMD EPYC).", "RPBE points that settle a minimum, and its search for lower states, in the DFT code, 2 runs (65 atoms): 30 to 31 s each on one H100.", "RPBE points that settle a saddle, and its search for lower states, in the DFT code (65 atoms): 29 s on one H100."]}